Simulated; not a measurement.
{"subject": "A step of wet etching: the Si–O bond of Si(OSiH₃)(OH)₂–OSiH₃, attacked in water by acetic acid, with 3 further water molecules", "context": "The cluster is a free molecule that stands for one site of SiO₂, with no lattice to hold it. The etchant is met in etchants and developers with acetic acid. Clusters and etchants are crossed systematically, so this needn't be a workable etch, and one step's rate isn't a film's etch rate.", "cluster_smiles": "O[Si:1](O)(O[SiH3])[O:2][SiH3]", "etchant_smiles": "[OH:3]C(C)=O", "numbered_atoms": "1 is the centre, 2 leaves it, and 3 or an atom like it attacks. Protons on N, O, S and halogens are free to move, so the names are of the starting forms.", "total_charge": 0, "method": {"search": "A learned potential (OrbMol-v2), with a correction for the solvent that we fitted to DFT, searched at random for the complexes, intermediates and saddles, with protons passing directly or by way of the other molecules. It kept only paths on which the named etchant breaks the named bond, though a water may bind the centre too, and which leave the cluster's other bonds whole. So an attack by another of the molecules, on another bond or on a capping group may be faster. Most of that search ran on a quicker network that we taught to copy the potential, which then refined the lowest. All structures are closed shells, so no path by way of radicals, or of the solid's own electrons and holes, was searched.", "structures_and_vibrations": "B3LYP-D4 in PySCF, in a C-PCM continuum of water with SMD's radii (but at least 2 Å for metals), then converged the lowest candidates, followed each saddle downhill to both its ends by relaxations in short steps, and gave the vibrations, by differences of its forces. Its basis is def2-SVP on H to F, and def2-TZVP on heavier atoms without the main groups' f functions, with diffuse functions on N, chalcogens and halogens. Every structure, vibration and energy here is from DFT or beyond. ", "energies": "Final energies are single points by PySCF, in the def2-TZVPD basis with density fitting, in SMD's continuum of water at 25 °C, with SMD18's radii for Br and I and at least 2 Å for each metal. Elements past Kr have def2's scalar-relativistic core potentials, and there is no other relativity, no spin–orbit coupling and no counterpoise correction. The second continuum is C-PCM, with 1.2 times the van der Waals radii (1.32 Å for H, and at least 2.4 Å for metals) and no surface tensions. The values in a vacuum are on the same structures. There most ions with two or more negative charges don't bind their last electrons, which only the basis holds in. CCSD(T) is a composite estimate of its basis limit in a vacuum, with ωB97M-V's solvation energy added: Hartree–Fock in quadruple zeta, MP2's correlation extrapolated from triple and quadruple zeta (both by PySCF), and Psi4's DLPNO-CCSD(T) less its local MP2 in triple zeta, with its normal cut-offs, but for a tight one on pairs and looser ones on triples. The bases are jun-cc-pV(n+d)Z for H, B to F and Al to Cl, cc-pwCVnZ for the d block, and aug-cc-pwCVnZ less its highest diffuse shell for the heavier p block, with core potentials from Cu on. The d block's outer cores and the heavier p block's d shells are correlated, and other cores are frozen. On 14 small reactions of ours, the local approximation was 0.014 eV (0.6% of their mean size) from canonical CCSD(T) on average, and at most 0.04 eV (3%), and bound every complex a little too weakly.", "charges_and_bond_orders": "Charges, Wiberg's bond orders (both in intrinsic atomic orbitals) and frontier levels are ωB97M-V's in SMD. Atoms are numbered by their lines in that point's own structure, and angles are in degrees.", "free_energies": "A free energy adds to each method's energy the zero-point and thermal terms of a rigid rotor and harmonic oscillator, with Grimme's free-rotor entropy for soft modes, at 1 mol/L. Each state is the lowest arrangement that was found for it, with no symmetry number or entropy of conformers, so values are for one bond. Changes of conformer and of hydrogen bonds, the moves of protons away from an intermediate's centre or within the reactants' and products' complexes, and a metal's uptake of water are all taken to be fast.", "barriers_and_rates": "The barrier is the largest rise in free energy along the path, from the separate reactants, their complex, or any intermediate that is reached before that rise's top. B3LYP-D4, with estimated thermal terms, judges which minima off the path are so reached. But where such a minimum seemed deep enough to raise the barrier, and its way in lay within about 30 kJ/mol of that top, ωB97M-V at 25 °C settles it for all methods. Every method's barrier is along the path that is lowest by ωB97M-V, which needn't be its own lowest. Rates are Eyring's, with no tunnelling or recrossing. The continuum is that of pure water at 25 °C at every temperature, which is a rough stand-in for a hot or concentrated bath, and its own entropy is counted in the energy. Bringing molecules together costs a gas's entropy here, so a barrier from the separate reactants probably grows too fast with temperature, by roughly 15 kJ/mol in 100 K, and these rates give no reliable activation energy."}, "known_errors": "These calculations missed their check against measurements, in every method. On 31 measured rates of molecules in water, ωB97M-V's barriers are 13 kJ/mol (17%) off on average, which is over a hundredfold in rate. It orders 49 of 53 clearly different pairs of molecules' rates rightly, but its differences are about as far off as the measured ones are large. Against 19 etch rates of Si, Ge and their compounds, each taken as one site's barrier, it's 27 kJ/mol (30%) off, and orders only 16 of 21 clear pairs rightly, so it doesn't predict selectivities. Its 22 activation energies are 30 kJ/mol (51%) too low on average. No molecule tested an oxidation, fluoride's attack on Si, or any bond of Si or Ge but Si–O, and nothing tested HfO₂, ZrO₂, a low-k film or any III–V compound but AlN. For Si–O bonds, ωB97M-V's barriers are 13 kJ/mol (19%) too high on average for four methylsiloxanes with H₃O⁺ and OH⁻, but 30 (30%) too low against six etch rates of silica. In our own tests, three new searches in place of the one, with an earlier and less thorough way of following them up, moved 102 barriers by 4 kJ/mol (6%) on average, 13 of them by over 10, and by at most 26. Converging and vibrating the structures again in a triple-zeta basis on every atom moved 21 smaller cases' barriers by 1.2 kJ/mol (1.4%) on average, and by at most 4. The forces leave out the grid's response. Adding it, on a finer grid, moved 34 structures' free energies by 0.3 kJ/mol on average (0.4% of a typical barrier), and by at most 3.", "separate_reactants": {"about": "The zero of every level is the cluster alone at 1 mol/L, and the etchant together with its waters at 1 mol/L, each in the continuum.", "cluster": {"centre": "Si2", "centre's_charge": 1.96, "centre's_neighbours": [{"atoms": "Si2–O6", "group": "O(Si), which leaves", "length_ang": 1.619, "bond_order": 0.73, "charge": -1.02, "hydrogen_bonds_accepted": 0}, {"atoms": "Si2–O1", "group": "OH", "length_ang": 1.633, "bond_order": 0.76, "charge": -0.91, "hydrogen_bonds_accepted": 0, "angle_from_the_leaving_atom": 105}, {"atoms": "Si2–O3", "group": "OH", "length_ang": 1.636, "bond_order": 0.75, "charge": -0.91, "hydrogen_bonds_accepted": 0, "angle_from_the_leaving_atom": 112}, {"atoms": "Si2–O4", "group": "O(Si)", "length_ang": 1.619, "bond_order": 0.72, "charge": -1.02, "hydrogen_bonds_accepted": 0, "angle_from_the_leaving_atom": 111}], "highest_filled_eV": -11.099, "lowest_empty_eV": 0.637, "imaginary_modes_counted_as_real_per_cm": ["16i"]}, "etchant_with_its_waters": {"molecules": "C₂H₄O₂ + 3 H₂O", "highest_filled_eV": -10.681}}, "mechanism": "associative: the centre takes a new group, and the bond breaks afterwards", "lowest_path_found": [{"point": "the reactants' complex", "molecules": "Si₃H₈O₄ + C₂H₄O₂ + 3 H₂O", "free_energy_at_25_C_kJ_per_mol": {"ωB97M-V": 17.1, "PBE0-D3(BJ)": 13.8, "r²SCAN-D4": 12.6, "LC-ωPBE-D3(BJ)": 17.2, "ωB97M-V in C-PCM": 17.6}, "energy_without_thermal_terms_by_ωB97M-V_kJ_per_mol": -45.2, "centre": "Si2", "centre's_charge": 1.94, "centre's_neighbours": [{"atoms": "Si2–O6", "group": "O(Si), which leaves", "length_ang": 1.617, "bond_order": 0.74, "charge": -1.01, "hydrogen_bonds_accepted": 0}, {"atoms": "Si2–O1", "group": "OH", "length_ang": 1.64, "bond_order": 0.73, "charge": -0.89, "hydrogen_bonds_accepted": 1, "angle_from_the_leaving_atom": 111}, {"atoms": "Si2–O3", "group": "OH", "length_ang": 1.635, "bond_order": 0.75, "charge": -0.91, "hydrogen_bonds_accepted": 1, "angle_from_the_leaving_atom": 107}, {"atoms": "Si2–O4", "group": "O(Si)", "length_ang": 1.614, "bond_order": 0.74, "charge": -1.01, "hydrogen_bonds_accepted": 0, "angle_from_the_leaving_atom": 109}]}, {"point": "saddle 1", "what": "Between the two ends of its descents, Si2–O11 forms.", "unstable_mode_per_cm": "102i", "that_mode_mostly_changes": ["Si2–O11"], "free_energy_at_25_C_kJ_per_mol": {"ωB97M-V": 77.2, "PBE0-D3(BJ)": 72.7, "r²SCAN-D4": 66.0, "LC-ωPBE-D3(BJ)": 78.1, "ωB97M-V in C-PCM": 86.9}, "energy_without_thermal_terms_by_ωB97M-V_kJ_per_mol": -1.1, "centre": "Si2", "centre's_charge": 1.88, "centre's_neighbours": [{"atoms": "Si2–O6", "group": "O(Si), which leaves", "length_ang": 1.635, "bond_order": 0.7, "charge": -1.01, "hydrogen_bonds_accepted": 0}, {"atoms": "Si2–O1", "group": "OH", "length_ang": 1.66, "bond_order": 0.71, "charge": -0.87, "hydrogen_bonds_accepted": 1, "angle_from_the_leaving_atom": 118}, {"atoms": "Si2–O3", "group": "OH", "length_ang": 1.641, "bond_order": 0.76, "charge": -0.9, "hydrogen_bonds_accepted": 1, "angle_from_the_leaving_atom": 118}, {"atoms": "Si2–O4", "group": "O(Si)", "length_ang": 1.699, "bond_order": 0.6, "charge": -0.99, "hydrogen_bonds_accepted": 1, "angle_from_the_leaving_atom": 98}, {"atoms": "Si2–O11", "group": "O(C)", "length_ang": 2.271, "bond_order": 0.23, "charge": -0.66, "hydrogen_bonds_accepted": 0, "angle_from_the_leaving_atom": 82}]}, {"point": "intermediate 1", "what": "an adduct", "molecules": "Si₃C₂H₁₁O₆⁻ + H₃O⁺ + 2 H₂O", "free_energy_at_25_C_kJ_per_mol": {"ωB97M-V": 74.2, "PBE0-D3(BJ)": 69.0, "r²SCAN-D4": 62.6, "LC-ωPBE-D3(BJ)": 73.1, "ωB97M-V in C-PCM": 81.0}, "energy_without_thermal_terms_by_ωB97M-V_kJ_per_mol": -7.5, "centre": "Si2", "centre's_charge": 1.86, "centre's_neighbours": [{"atoms": "Si2–O6", "group": "O(Si), which leaves", "length_ang": 1.748, "bond_order": 0.54, "charge": -0.98, "hydrogen_bonds_accepted": 1}, {"atoms": "Si2–O1", "group": "OH", "length_ang": 1.661, "bond_order": 0.72, "charge": -0.89, "hydrogen_bonds_accepted": 1, "angle_from_the_leaving_atom": 93}, {"atoms": "Si2–O3", "group": "OH", "length_ang": 1.677, "bond_order": 0.69, "charge": -0.87, "hydrogen_bonds_accepted": 1, "angle_from_the_leaving_atom": 92}, {"atoms": "Si2–O4", "group": "O(Si)", "length_ang": 1.657, "bond_order": 0.67, "charge": -1.01, "hydrogen_bonds_accepted": 0, "angle_from_the_leaving_atom": 92}, {"atoms": "Si2–O8", "group": "O(C)", "length_ang": 1.944, "bond_order": 0.4, "charge": -0.65, "hydrogen_bonds_accepted": 0, "angle_from_the_leaving_atom": 176}]}, {"point": "saddle 2", "what": "Between the two ends of its descents, H27 moves from O12 to O6.", "unstable_mode_per_cm": "521i", "that_mode_mostly_changes": ["O6–H27", "O12–H27"], "free_energy_at_25_C_kJ_per_mol": {"ωB97M-V": 73.8, "PBE0-D3(BJ)": 69.4, "r²SCAN-D4": 63.3, "LC-ωPBE-D3(BJ)": 70.1, "ωB97M-V in C-PCM": 77.1}, "energy_without_thermal_terms_by_ωB97M-V_kJ_per_mol": 6.5, "note": "By ωB97M-V, with the thermal terms, it lies under a neighbouring minimum, and so is no barrier from that side.", "centre": "Si2", "centre's_charge": 1.87, "centre's_neighbours": [{"atoms": "Si2–O6", "group": "OH(Si), which leaves", "length_ang": 1.808, "bond_order": 0.46, "charge": -0.9, "hydrogen_bonds_accepted": 0}, {"atoms": "Si2–O1", "group": "OH", "length_ang": 1.657, "bond_order": 0.72, "charge": -0.89, "hydrogen_bonds_accepted": 1, "angle_from_the_leaving_atom": 90}, {"atoms": "Si2–O3", "group": "OH", "length_ang": 1.661, "bond_order": 0.73, "charge": -0.91, "hydrogen_bonds_accepted": 0, "angle_from_the_leaving_atom": 89}, {"atoms": "Si2–O4", "group": "O(Si)", "length_ang": 1.656, "bond_order": 0.66, "charge": -1.01, "hydrogen_bonds_accepted": 0, "angle_from_the_leaving_atom": 89}, {"atoms": "Si2–O11", "group": "O(C)", "length_ang": 1.871, "bond_order": 0.45, "charge": -0.65, "hydrogen_bonds_accepted": 0, "angle_from_the_leaving_atom": 176}], "other_changing_bonds": [{"atoms": "O6–H27", "length_ang": 1.204, "bond_order": 0.41}, {"atoms": "O12–H27", "length_ang": 1.209, "bond_order": 0.42}]}, {"point": "intermediate 2", "what": "an adduct", "molecules": "Si₃C₂H₁₂O₆ + 3 H₂O", "free_energy_at_25_C_kJ_per_mol": {"ωB97M-V": 73.5, "PBE0-D3(BJ)": 72.8, "r²SCAN-D4": 69.0, "LC-ωPBE-D3(BJ)": 72.1, "ωB97M-V in C-PCM": 73.6}, "energy_without_thermal_terms_by_ωB97M-V_kJ_per_mol": 2.6, "centre": "Si2", "centre's_charge": 1.87, "centre's_neighbours": [{"atoms": "Si2–O6", "group": "OH(Si), which leaves", "length_ang": 1.861, "bond_order": 0.41, "charge": -0.85, "hydrogen_bonds_accepted": 0}, {"atoms": "Si2–O1", "group": "OH", "length_ang": 1.654, "bond_order": 0.73, "charge": -0.89, "hydrogen_bonds_accepted": 1, "angle_from_the_leaving_atom": 89}, {"atoms": "Si2–O3", "group": "OH", "length_ang": 1.656, "bond_order": 0.73, "charge": -0.91, "hydrogen_bonds_accepted": 0, "angle_from_the_leaving_atom": 88}, {"atoms": "Si2–O4", "group": "O(Si)", "length_ang": 1.652, "bond_order": 0.66, "charge": -1.01, "hydrogen_bonds_accepted": 0, "angle_from_the_leaving_atom": 86}, {"atoms": "Si2–O11", "group": "O(C)", "length_ang": 1.831, "bond_order": 0.48, "charge": -0.65, "hydrogen_bonds_accepted": 0, "angle_from_the_leaving_atom": 176}], "imaginary_modes_counted_as_real_per_cm": ["8i"]}, {"point": "saddle 3", "what": "Between the two ends of its descents, Si2–O6 breaks.", "unstable_mode_per_cm": "123i", "that_mode_mostly_changes": ["Si2–O6"], "free_energy_at_25_C_kJ_per_mol": {"ωB97M-V": 77.6, "PBE0-D3(BJ)": 81.5, "r²SCAN-D4": 76.5, "LC-ωPBE-D3(BJ)": 82.8, "ωB97M-V in C-PCM": 77.7}, "energy_without_thermal_terms_by_ωB97M-V_kJ_per_mol": 7.4, "centre": "Si2", "centre's_charge": 1.9, "centre's_neighbours": [{"atoms": "Si2–O6", "group": "OH(Si), which leaves", "length_ang": 2.346, "bond_order": 0.18, "charge": -0.87, "hydrogen_bonds_accepted": 0}, {"atoms": "Si2–O1", "group": "OH", "length_ang": 1.643, "bond_order": 0.74, "charge": -0.89, "hydrogen_bonds_accepted": 1, "angle_from_the_leaving_atom": 81}, {"atoms": "Si2–O3", "group": "OH", "length_ang": 1.615, "bond_order": 0.82, "charge": -0.92, "hydrogen_bonds_accepted": 0, "angle_from_the_leaving_atom": 85}, {"atoms": "Si2–O4", "group": "O(Si)", "length_ang": 1.631, "bond_order": 0.7, "charge": -1.01, "hydrogen_bonds_accepted": 0, "angle_from_the_leaving_atom": 78}, {"atoms": "Si2–O11", "group": "O(C)", "length_ang": 1.738, "bond_order": 0.56, "charge": -0.66, "hydrogen_bonds_accepted": 0, "angle_from_the_leaving_atom": 176}]}, {"point": "the products' complex", "molecules": "Si₂C₂H₈O₅ + SiH₄O + 3 H₂O", "free_energy_at_25_C_kJ_per_mol": {"ωB97M-V": 48.0, "PBE0-D3(BJ)": 46.5, "r²SCAN-D4": 44.5, "LC-ωPBE-D3(BJ)": 50.8, "ωB97M-V in C-PCM": 49.5}, "energy_without_thermal_terms_by_ωB97M-V_kJ_per_mol": -15.8, "centre": "Si2", "centre's_charge": 1.94, "centre's_neighbours": [{"atoms": "Si2–O6", "group": "OH(Si), which leaves", "length_ang": 3.513, "bond_order": 0, "charge": -0.9, "hydrogen_bonds_accepted": 1}, {"atoms": "Si2–O1", "group": "OH", "length_ang": 1.615, "bond_order": 0.81, "charge": -0.93, "hydrogen_bonds_accepted": 0}, {"atoms": "Si2–O3", "group": "OH", "length_ang": 1.629, "bond_order": 0.76, "charge": -0.91, "hydrogen_bonds_accepted": 1}, {"atoms": "Si2–O4", "group": "O(Si)", "length_ang": 1.612, "bond_order": 0.75, "charge": -1.01, "hydrogen_bonds_accepted": 0}, {"atoms": "Si2–O11", "group": "O(C)", "length_ang": 1.683, "bond_order": 0.62, "charge": -0.69, "hydrogen_bonds_accepted": 0}]}], "barrier": {"at_25_C_kJ_per_mol": {"ωB97M-V": 77.6, "PBE0-D3(BJ)": 81.5, "r²SCAN-D4": 76.5, "LC-ωPBE-D3(BJ)": 82.8, "ωB97M-V in C-PCM": 86.9}, "range_over_the_methods_kJ_per_mol": 10.4, "that_range_as_percent_of_ωB97M-V's_barrier": 13, "by_ωB97M-V_it_runs": "from the separate reactants to saddle 3", "its_parts_by_ωB97M-V_kJ_per_mol": {"energy_in_a_vacuum": -7.2, "the_continuum": 14.6, "zero_point_energy": 9.6, "thermal_enthalpy": -2.9, "minus_T_times_entropy": 63.5}, "the_same_rise_by_the_structures'_B3LYP-D4_kJ_per_mol": 79.2}, "rates": [{"celsius": 25, "barrier_by_ωB97M-V_kJ_per_mol": 77.6, "log10_of_the_rate_per_second_with_1_mol_per_L_of_etchant": {"ωB97M-V": -0.8, "PBE0-D3(BJ)": -1.5, "r²SCAN-D4": -0.6, "LC-ωPBE-D3(BJ)": -1.7, "ωB97M-V in C-PCM": -2.4}, "log10_of_the_dilute_rate_constant_from_the_separate_reactants_by_ωB97M-V_L_per_mol_s": -0.8}, {"celsius": 80, "barrier_by_ωB97M-V_kJ_per_mol": 90.0, "log10_of_the_rate_per_second_with_1_mol_per_L_of_etchant": {"ωB97M-V": -0.4, "PBE0-D3(BJ)": -0.9, "r²SCAN-D4": -0.2, "LC-ωPBE-D3(BJ)": -1.1, "ωB97M-V in C-PCM": -1.9}}], "net_reaction": {"about": "That bond's reaction with the neutral reagent, between separate molecules in the continuum with no explicit water, each at 1 mol/L but for water, which is pure. Against eight measured equilibria, ωB97M-V's net reactions are 28 kJ/mol (109%) too favourable for the four in which HF replaces a borate's OH, and 6 (47%) off on average for the rest.", "smiles": "CC(=O)O + O[Si](O)(O[SiH3])O[SiH3] >> CC(=O)O[Si](O)(O)O[SiH3] + O[SiH3]", "free_energy_at_25_C_kJ_per_mol": {"ωB97M-V": 27.6, "PBE0-D3(BJ)": 30.5, "r²SCAN-D4": 28.1, "LC-ωPBE-D3(BJ)": 30.6, "CCSD(T)": 29.5, "ωB97M-V in C-PCM": 29.0}, "energy_without_thermal_terms_by_ωB97M-V_kJ_per_mol": 23.9}, "other_saddles_or_held_points": {"about": "These are the structures' own B3LYP-D4 energies, with no thermal terms, above the reactants' complex. None is on the paths above.", "list": [{"between": ["the products' complex", "intermediate 1"], "is_a_saddle": true, "energy_kJ_per_mol": 87.1, "changing_bonds_ang": ["Si–O 1.86", "O–H 1.28", "O–H 1.15"]}]}, "starts_in_the_search": 9641, "series": ["Si–OSiH₃, with OH or OSiH₃ on the centre, in which what changes is the number of OSiH₃ groups on the centre", "Si(OSiH₃)–OSiH₃, with OH or F on the centre, in which what changes is the number of F groups on the centre", "Si(OSiH₃)(OH)₂–OSiH₃ with each etchant"], "structures_ang": {"the separate cluster": ["O -2.441 0.734 0.450", "Si -0.810 0.674 0.385", "O -0.113 2.071 0.872", "O -0.294 0.429 -1.129", "Si 0.935 0.482 -2.228", "O -0.396 -0.566 1.340", "Si 0.429 -1.984 1.510", "H -2.897 1.464 0.005", "H -0.295 2.407 1.763", "H 0.892 1.777 -2.947", "H 2.237 0.339 -1.533", "H 0.745 -0.633 -3.183", "H 1.373 -1.848 2.644", "H 1.174 -2.278 0.263", "H -0.540 -3.069 1.789"], "the reactants' complex": ["O 1.084 -0.198 -0.105", "Si 0.030 0.501 -1.149", "O -1.239 -0.487 -1.440", "O -0.410 1.897 -0.468", "Si -1.412 2.833 0.444", "O 0.729 0.802 -2.576", "Si 1.501 0.272 -3.932", "O 1.293 0.522 2.407", "C 0.189 0.545 3.132", "C 0.386 1.104 4.510", "O -0.899 0.163 2.706", "O -2.303 -1.305 0.842", "O -0.272 -2.879 -2.579", "O 1.856 -2.609 -0.870", "H 1.429 -1.112 -0.341", "H -1.717 -0.819 -0.624", "H -1.702 4.073 -0.312", "H -0.734 3.174 1.715", "H -2.674 2.108 0.719", "H 2.533 -0.727 -3.565", "H 2.137 1.442 -4.579", "H 0.519 -0.342 -4.856", "H 1.139 0.197 1.466", "H -0.507 0.940 5.124", "H 1.271 0.652 4.982", "H 0.576 2.187 4.421", "H -3.221 -1.021 0.974", "H -1.782 -0.800 1.508", "H -0.756 -2.093 -2.243", "H -0.853 -3.633 -2.396", "H 1.142 -2.821 -1.524", "H 2.672 -2.565 -1.392"], "saddle 1": ["O 1.508 -0.542 0.025", "Si 0.141 0.397 0.108", "O -1.238 -0.156 -0.587", "O 0.596 1.511 -1.091", "Si 0.820 3.151 -0.970", "O 0.017 1.450 1.353", "Si -0.332 1.505 2.964", "O -2.254 -1.880 1.051", "C -1.317 -1.847 1.895", "C -1.390 -2.692 3.145", "O -0.287 -1.107 1.756", "O 2.521 -1.376 -2.389", "O -1.351 -0.773 -3.233", "O 0.929 0.326 -3.411", "H 1.485 -1.284 0.650", "H -1.738 -0.844 -0.043", "H 1.203 3.611 -2.325", "H -0.429 3.830 -0.553", "H 1.907 3.472 -0.015", "H 0.702 0.816 3.769", "H -1.672 0.944 3.254", "H -0.333 2.944 3.325", "H 0.832 0.886 -2.575", "H -0.475 -3.297 3.238", "H -2.272 -3.345 3.141", "H -1.432 -2.025 4.021", "H 3.463 -1.162 -2.479", "H 2.274 -1.124 -1.465", "H -2.069 -0.296 -3.678", "H -1.434 -0.553 -2.269", "H 1.618 -0.392 -3.131", "H 0.009 -0.145 -3.483"], "intermediate 1": ["O 0.606 0.919 -0.917", "Si 0.025 -0.349 -0.015", "O -0.701 -0.063 1.469", "O -0.015 -1.874 -0.662", "Si -1.034 -2.802 -1.562", "O 1.574 -0.647 0.739", "Si 2.455 -2.047 0.688", "O -1.755 -0.119 -0.761", "C -2.248 0.691 -1.642", "C -3.705 0.484 -1.957", "O -1.577 1.579 -2.204", "O 0.396 1.458 3.461", "O 2.191 2.893 0.037", "O 2.517 1.342 2.036", "H -0.088 1.328 -1.499", "H -1.646 0.138 1.401", "H -0.314 -4.071 -1.830", "H -2.284 -3.107 -0.827", "H -1.361 -2.157 -2.856", "H 2.870 -2.398 -0.691", "H 1.732 -3.188 1.298", "H 3.675 -1.778 1.492", "H -0.054 2.317 3.487", "H -4.060 1.212 -2.696", "H -4.295 0.569 -1.031", "H -3.848 -0.539 -2.341", "H -0.097 0.919 2.791", "H 2.979 3.005 -0.516", "H 1.637 2.203 -0.416", "H 2.205 0.499 1.531", "H 2.478 2.068 1.308", "H 1.740 1.515 2.685"], "saddle 2": ["O 0.370 -0.949 -0.435", "Si -0.151 0.618 -0.290", "O -1.200 1.261 -1.404", "O 0.344 1.524 1.005", "Si 1.561 2.571 1.377", "O -1.565 0.066 0.692", "Si -1.836 0.431 2.305", "O 2.548 -0.454 -1.822", "C 2.325 0.769 -1.834", "C 3.259 1.745 -2.496", "O 1.281 1.309 -1.277", "O -3.192 -1.334 -0.408", "O -0.159 -2.906 1.369", "O -2.532 -3.707 0.381", "H -1.626 -3.514 0.747", "H -0.767 1.664 -2.170", "H 1.395 2.918 2.808", "H 2.889 1.942 1.180", "H 1.470 3.806 0.562", "H -3.062 -0.329 2.650", "H -0.722 -0.028 3.159", "H -2.090 1.874 2.497", "H 1.213 -1.028 -0.950", "H 2.708 2.315 -3.259", "H 3.617 2.465 -1.744", "H 4.111 1.229 -2.954", "H -2.372 -0.625 0.124", "H -2.967 -2.299 -0.167", "H 0.082 -2.193 0.725", "H 0.572 -3.541 1.335", "H -2.393 -4.349 -0.332", "H -3.109 -1.252 -1.373"], "intermediate 2": ["O 0.350 -0.929 -0.587", "Si -0.090 0.653 -0.395", "O -1.162 1.356 -1.443", "O 0.378 1.472 0.961", "Si 1.605 2.471 1.428", "O -1.548 0.078 0.609", "Si -1.820 0.441 2.240", "O 2.528 -0.438 -1.984", "C 2.357 0.789 -1.921", "C 3.321 1.770 -2.525", "O 1.332 1.335 -1.325", "O -3.149 -1.420 -0.581", "O -0.101 -2.837 1.315", "O -2.532 -3.757 0.543", "H -1.613 -3.514 0.831", "H -0.751 1.786 -2.208", "H 1.407 2.733 2.873", "H 2.922 1.826 1.220", "H 1.554 3.752 0.684", "H -3.064 -0.298 2.554", "H -0.714 -0.055 3.079", "H -2.039 1.889 2.417", "H 1.182 -1.027 -1.117", "H 2.792 2.385 -3.270", "H 3.684 2.450 -1.738", "H 4.166 1.254 -2.996", "H -2.247 -0.540 0.112", "H -4.074 -1.193 -0.396", "H 0.110 -2.157 0.629", "H 0.635 -3.466 1.287", "H -2.418 -4.477 -0.096", "H -3.003 -2.331 -0.196"], "saddle 3": ["O 1.070 -0.344 -1.132", "Si -0.038 -0.496 0.073", "O -1.496 0.173 -0.116", "O 0.542 -0.635 1.590", "Si 0.633 -1.735 2.819", "O 0.697 1.689 0.505", "Si 0.946 2.203 2.069", "O 0.825 -2.932 -1.734", "C -0.081 -3.111 -0.919", "C -0.758 -4.431 -0.710", "O -0.543 -2.145 -0.145", "O -2.169 2.773 -0.011", "O 0.101 3.412 -1.439", "O 0.700 1.475 -3.201", "H 1.216 -1.218 -1.572", "H -1.674 1.147 -0.032", "H 1.390 -2.930 2.377", "H -0.728 -2.138 3.246", "H 1.338 -1.075 3.940", "H 2.179 1.594 2.614", "H 1.103 3.679 2.030", "H -0.207 1.863 2.932", "H 0.541 2.379 -0.197", "H -1.839 -4.315 -0.886", "H -0.629 -4.738 0.339", "H -0.344 -5.192 -1.381", "H -3.011 2.906 -0.473", "H -1.486 3.176 -0.590", "H 0.307 2.805 -2.200", "H 0.636 4.210 -1.562", "H -0.049 1.161 -3.731", "H 0.827 0.789 -2.504"], "the products' complex": ["O 1.466 0.237 -1.257", "Si 0.501 -0.807 -0.491", "O -1.037 -0.289 -0.351", "O 0.490 -2.255 -1.199", "Si -0.064 -3.814 -1.203", "O -1.026 1.986 0.997", "Si -0.388 2.062 2.527", "O -0.042 -2.562 1.870", "C 0.882 -1.778 2.003", "C 1.744 -1.654 3.220", "O 1.224 -0.922 1.024", "O -2.167 0.554 -2.795", "O -0.220 3.678 -0.850", "O 0.177 1.911 -2.908", "H 1.062 0.858 -1.924", "H -1.148 0.565 0.156", "H 0.009 -4.296 -2.601", "H -1.465 -3.863 -0.729", "H 0.800 -4.653 -0.342", "H -0.964 3.203 3.282", "H -0.747 0.788 3.188", "H 1.087 2.213 2.478", "H -0.745 2.668 0.312", "H 1.712 -0.617 3.586", "H 2.788 -1.871 2.942", "H 1.409 -2.345 4.001", "H -2.291 -0.189 -3.405", "H -1.904 0.144 -1.942", "H -0.080 3.128 -1.659", "H -0.890 4.334 -1.097", "H -0.691 1.449 -3.045", "H 0.517 2.134 -3.788"]}, "run_times": ["search by a learned potential (OrbMol-v2) plus a model of solvation (32 atoms): 827 s on 32 vCPUs (AMD EPYC).", "convergence of saddles, with the descents to their ends, by B3LYP-D4 in C-PCM water, in PySCF, 4 runs (32 atoms): 763 to 1,089 s each on 16 vCPUs (AMD EPYC, Intel Xeon).", "relaxation of the lowest candidates by B3LYP-D4 in C-PCM water, in PySCF, 5 runs (32 atoms): 72 to 610 s each on 16 vCPUs (AMD EPYC).", "vibrations by B3LYP-D4 in C-PCM water, in PySCF, 7 runs (32 atoms): 693 to 1,041 s each on 32 vCPUs (AMD EPYC, Intel Xeon).", "def2-TZVPD single points in PySCF, in four functionals in SMD water, and in ωB97M-V also in C-PCM and a vacuum, 8 runs (32 atoms): 655 to 1,142 s each on 8 vCPUs (AMD EPYC, Intel Xeon).", "search by a learned potential (OrbMol-v2) plus a model of solvation, 3 runs (15 to 17 atoms): 133 to 685 s each on 16 vCPUs (AMD EPYC).", "relaxation of the lowest candidates by B3LYP-D4 in C-PCM water, in PySCF, 4 runs (6 to 17 atoms): 17 to 315 s each on 4 vCPUs (AMD EPYC, Intel Xeon).", "vibrations by B3LYP-D4 in C-PCM water, in PySCF, 3 runs (15 to 17 atoms): 131 to 247 s each on 16 vCPUs (AMD EPYC).", "search by a learned potential (OrbMol-v2) plus a model of solvation, 2 runs (6 to 8 atoms): 18 to 22 s each on 4 vCPUs (AMD EPYC).", "vibrations by B3LYP-D4 in C-PCM water, in PySCF, 2 runs (6 to 8 atoms): 21 to 50 s each on 4 vCPUs (AMD EPYC).", "relaxation of the lowest candidates by B3LYP-D4 in C-PCM water, in PySCF (17 atoms): 204 s on 8 vCPUs (AMD EPYC).", "def2-TZVPD single points in PySCF, in four functionals in SMD water, and in ωB97M-V also in C-PCM and a vacuum, 5 runs (6 to 17 atoms): 39 to 444 s each on 4 vCPUs (AMD EPYC)."]}